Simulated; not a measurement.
{"formula": "ScAg2", "space_group": "I4/mmm", "property": "orbital make-up of the electronic states", "method": {"name": "r²SCAN, with Löwdin's projections of the states", "program": "our DFT code", "known_error": "In our tests on 61 crystals, our DFT code and VASP agreed within 0.05 eV on a centre and 1 point on a share nine times in ten, but another choice of orbitals often changes a share by 10 to 60% of itself, and typically moves a centre by 0.1 eV, or by 0.3 for an early metal's d and 0.7 for a metal's p."}, "notes": ["Our DFT code projects the states on free atoms' orbitals, made orthogonal by Löwdin's method, and our own script averages over energy, so counts and shares are approximate.", "A shell's centre is the mean energy of the middle 80% of its filled states, over all its element's atoms, and its marks are the means around their 10% and 90% points. Its count includes its share of the bonds, so a formally empty shell has one too.", "Energies are from the Fermi level, and states are counted down to −12 eV, or −17 for Sc 3d. A shell may have gaps between its marks, so its centre is a mean and needn't be a level. Weight in a distant band can pull a mark far out, and the centre too.", "Densities of states are of both spins, and are converged to about 5%, except beside narrow peaks and in dips. Those at the Fermi level are averaged over about 0.1 eV, so beside a steep edge they take in its tail.", "The d shell of Sc is wide enough to take in part of the neighbours' states, so its weight in the filled states and at the Fermi level can be too high."], "caution": "Some of these results are doubtful; see the notes after them.", "structure": {"cell": {"a": 3.535, "c": 8.911}, "sites": [["Sc", "2a", 0, 0, 0], ["Ag", "4e", 0, 0, 0.3331]], "relaxed_in": "r²SCAN", "starting_structure": "a calculated one from the Materials Project"}, "values": {"filled_shells": {"Sc 3d": {"electrons_per_atom": 1.9, "centre_eV": -1.94, "lower_mark_eV": -5.7, "upper_mark_eV": -0.3}, "Ag 4d": {"electrons_per_atom": 9.8, "centre_eV": -5.25, "lower_mark_eV": -6.1, "upper_mark_eV": -4.3}}, "states_at_the_fermi_level_per_eV_per_atom": 0.37, "mean_states_per_eV_per_atom_in_ranges_from_the_fermi_level": {"−1.5 to 0 eV": 0.43, "−0.3 to 0 eV": 0.4, "0 to 0.3 eV": 0.37, "0 to 1.5 eV": 0.58}, "shares_at_the_fermi_level_percent": {"Sc 3d": 53, "Ag 4d": 4, "the rest": 43}, "states_at_the_fermi_level_per_eV_per_atom_of_its_element": {"Sc 3d": 0.59, "Ag 4d": 0.022}}, "ground_state": {"method": "r²SCAN", "program": "our DFT code", "energy_above_hull_meV_per_atom": 0, "magnetic_order": "none"}, "notes_on_the_results": {"notes": ["Within 1.5 eV of the Fermi level the density of states, per eV and atom and averaged over about 0.1 eV, is highest (1.97) at the upper end of that range. Within 1.5 eV of the Fermi level it is lowest (0.25) at +0.45 eV.", "The rest of the states lies in shells that aren't named, such as most elements' outer s, or in no orbital, as between the atoms. At the Fermi level it is so large that the named shells are a poor description. Most metals' empty p shells aren't projected on, so their neighbours' counts and shares take in part of that weight."]}, "run_times": {"this_property": ["Our DFT code, r²SCAN single point with density of states (3 atoms, 11×11×11 k-mesh, 20×20×20 k-mesh for the density of states): 10 s on 4 vCPUs (AMD EPYC)."]}}